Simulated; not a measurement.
{"formula": "Na2MgAlF7", "space_group": "Imma", "property": "Bader charges", "method": {"name": "r²SCAN, with Bader's analysis of the density", "program": "our DFT code", "known_error": "In our tests on over 100 crystals, our DFT code's and VASP's mean charges of an element differed by 0.01 e in the median, and by about 0.3 e at most, in perchlorates, where our DFT code's match a calculation with all the electrons."}, "notes": ["A Bader charge is not an oxidation state: in a salt it's usually smaller, and in an alloy it also counts how the atoms share the space.", "Our own script averages the atoms' charges, and gives any maximum of the density on a bond between two like atoms of a non-metal or metalloid to those atoms.", "The remaining notes are on the crystal's structure and ground state.", "The gap of a halide in r²SCAN is typically 25 to 35% too narrow, by our tests."], "structure": {"cell": {"a": 7.027, "b": 9.977, "c": 7.299}, "sites": [["Na", "4a", 0, 0, 0], ["Na", "4c", 0.25, 0.25, 0.25], ["Mg", "4d", 0.25, 0.25, 0.75], ["Al", "4b", 0, 0, 0.5], ["F", "4e", 0, 0.25, 0.8638], ["F", "8h", 0, 0.0867, 0.2784], ["F", "16j", 0.186, 0.1125, 0.569]], "relaxed_in": "r²SCAN", "starting_structure": "a measured one from the Crystallography Open Database"}, "values": {"mean_charges_e": {"Na": 0.92, "Mg": 1.79, "Al": 2.64, "F": -0.9}, "mean_basin_volumes_Å3": {"Na": 8.8, "Mg": 4.3, "Al": 3.0, "F": 14.7}}, "ground_state": {"method": "r²SCAN", "program": "our DFT code", "energy_above_hull_meV_per_atom": 0, "magnetic_order": "none"}, "run_times": {"this_property": ["Our DFT code, r²SCAN single point with Bader charges (22 atoms, 144 k-points): 24 s on 4 vCPUs (AMD EPYC)."]}}